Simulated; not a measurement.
{"formula": "V2O5", "space_group": "Cc", "property": "point defect", "of": {"defect": "N on O's site", "site": ["O", "4a", 0.3306, 0.5039, 0.3222]}, "method": {"name": "r²SCAN supercell at one k-point, searched from several starting structures in PBEsol, relaxed in VASP, given its energies by single points in our DFT code, corrected for its size, and set against HSE06's band edges", "program": "VASP 6.6.1 for the supercells' structures, with our DFT code for their energies, our DFT code for the band edges and the permittivity, and pydefect 0.10.1 for the correction", "known_error": "Twenty-four acceptors' levels were 0.26 eV from measured ones on average, and mostly too deep; formation energies were 0.5 eV off for Schottky and Frenkel pairs, nearly all in halides, and a like calculation of neutral oxygen vacancies was 0.8 eV off. All those tests but the oxygen vacancies' had VASP's energies for the supercells, and not our DFT code's. The cells weren't relaxed again in our DFT code, which would usually change the energies only slightly. A capture's relaxation and emission peak are more sensitive to that."}, "notes": ["No charge more positive than +3 was calculated, though it may reach one, so a level may be missing, and the formation energy too high. Only the nearest neighbours are listed, so longer bonds may be left out. In such a compound of V, HSE06's gap may be too wide as well as too narrow, and the levels' depths err with it. The edges' error also passes into the formation energies of charged states, and of those with a shallow or localised carrier.", "The remaining notes are on the crystal's structure and ground state.", "The gap in r²SCAN is typically 20 to 30% too narrow, by our tests."], "caution": "The crystal's structure or ground state is in some doubt; see the notes after the results.", "structure": {"cell": {"a": 7.603, "b": 7.31, "c": 7.568, "beta": 116.41}, "sites": [["V", "4a", 0, 0.1266, 0], ["V", "4a", 0.2024, 0.2708, 0.7061], ["O", "4a", 0.1191, 0.2632, 0.9038], ["O", "4a", 0.1623, -0.0197, 0.1732], ["O", "4a", 0.3306, 0.5039, 0.3222], ["O", "4a", 0.3906, 0.245, 0.6119], ["O", "4a", 0.5167, 0.1575, 0.0203]], "relaxed_in": "r²SCAN", "starting_structure": "a calculated one from the Open Quantum Materials Database"}, "values": {"host_band_gap_eV": 2.98, "stable_charges": null, "transition_levels": [{"charges": "+3/+2", "above_valence_band_eV": null, "below_conduction_band_eV": null}, {"charges": "+2/+1", "above_valence_band_eV": null, "below_conduction_band_eV": null}, {"charges": "+1/-1", "above_valence_band_eV": 1.99, "below_conduction_band_eV": 0.99}], "formation_energy_with_fermi_level_at_valence_band_top_eV": {"+3": null, "+2": 0.36, "+1": null, "0": 4.65, "-1": 6.21}, "formation_energy_with_fermi_level_in_mid_gap_eV": null, "growth_for_these_energies": {"favours_the_defect": "most", "chemical_potentials_from_elements_at_0_K_eV": {"N": -1.03, "O": -1.24}, "in_equilibrium_with": ["N₂ gas at 1000 K and 1 bar", "solid V₆O₁₃ from the Materials Project"]}, "unpaired_electrons": {"+3": null, "+2": 1, "+1": null, "-1": 0}, "capture_of_a_carrier": {"charge_before": -1, "captures": "hole", "zero_phonon_line_eV": 1.56, "relaxation_energy_eV": 0.84, "mean_phonon_energy_meV": 69, "huang_rhys_factor": 12.2, "classical_barrier_to_nonradiative_capture_eV": 0.15, "emission_peak_if_radiative_eV": 0.72, "emission_width_at_300_K_eV": 0.61}}, "ground_state": {"method": "r²SCAN", "program": "our DFT code", "energy_above_hull_meV_per_atom": 15, "magnetic_order": "none"}, "notes_on_the_results": {"notes": ["Charges from +3 to −1 were calculated, in a supercell of 70 atoms whose images lie 10.5 Å apart. There, at one mean-value k-point, away from Γ, VASP relaxed 17 defect structures with PBEsol, and then, with r²SCAN, the best at each charge that the defect held. A relaxation stops, often at its first step in the second functional, once it is predicted to gain under 4 meV more in the first or 8 meV in the second, and that gain is counted. One that runs out of steps may have up to 50 meV left. The size correction (after Kumagai and Oba) uses a static permittivity of 16 to 34 by axis. Of three sites it is on the one that is lowest at a charge of −1, by 0.00 and 0.17 eV in PBEsol. Its other charges were started only there, and on another site its levels may differ. Of the five sites that O has, only three were calculated.", "Aligned by the mean electrostatic potential, HSE06's valence-band top lies 0.62 eV below r²SCAN's, and its conduction-band bottom 0.49 eV above r²SCAN's, whose gap is 1.86 eV with the supercell's settings. Unless it is said below, a deep level stays put while those edges move, so its depth changes by that edge's shift.", "The formation energies and levels are from single points in our DFT code with r²SCAN, at the same k-point, on the structures that VASP relaxed: the perfect cell's and the defect's at charges of +3, +2, +1, 0 and −1. The elements' energies are our DFT code's too, as the chemical potentials are. The structures, the spins, the orbitals that decide which states count and the relaxation that follows a capture are VASP's. So are r²SCAN's own gap and band edges above, and the energy by which the perfect crystal traps a carrier, which therefore compares only roughly with the energies here.", "The level (+1/−1) takes more than one electron at once (negative U), and there the charge 0 lies 0.43 eV higher.", "At a charge of −1, it has 2 V at 1.70 to 1.82 Å, where O had 2 V at 1.68 to 1.92 Å. At a charge of +1, it has 1 O at 1.40 Å and 2 V at 1.85 to 1.91 Å, where O had 2 V at 1.68 to 1.92 Å, and lies 0.6 Å off the site. At a charge of +2, with one unpaired electron and 74% of the atoms' spin on one N and one O, it has 1 O at 1.29 Å and 1 V at 1.96 Å, where O had 2 V at 1.68 to 1.92 Å (of which 1 V is now 1.92 Å away), and lies 0.4 Å off the site, and one V atom has moved 1.1 Å away from the defect's site. At a charge of +3, it has 1 O at 1.21 Å and 1 V at 1.99 Å, where O had 2 V at 1.68 to 1.92 Å (of which 1 V is now 2.09 Å away), and lies 1.0 Å off the site, and one V atom has moved 0.9 Å away from the defect's site.", "At a charge of −1 the defect can capture a hole from the valence-band top, which frees 1.56 eV. The atoms then move, by 2.3 amu^½ Å in mass-weighted distance, and give 0.84 eV to phonons, so the emission peaks at 0.72 eV. Of that relaxation, 0.27 eV is the correction for the cell's size, mostly for the ions' polarisation beyond it. The motion and its forces are only those within the cell. By the forces that set off that motion, the phonons' mean energy is 69 meV, and so the Huang–Rhys factor is 12. That makes the band 0.57 eV wide at half its height in the cold, and 0.61 eV at 300 K. The two states' parabolas cross 0.15 eV up, which is the classical barrier to capture without light. Any error in HSE06's gap passes into these energies. This capture is at the level (0/−1), 1.56 eV above the valence-band top and 1.42 eV below the conduction-band bottom. That isn't among the levels above, since the state at a charge of 0 misses being stable by 0.43 eV where it comes nearest. In that state, with one unpaired electron and 56% of the atoms' spin on one N, it has 2 V at 1.77 to 1.95 Å, where O had 2 V at 1.68 to 1.92 Å. Stiff modes rule the phonons' mean energy, so the Huang–Rhys factor is a lower bound. The hole is taken from its band's edge, though by this method it first traps itself in this crystal, by 0.35 eV, which would lower the zero-phonon line by as much. In our tests in GaN, this method's emission peaks were 0.15 to 0.9 eV too low.", "N₂ and O₂ are taken as no richer than at 1000 K and 1 bar, and all else is at 0 K. With the Fermi level near enough to the valence-band top its energy is below zero, so it would form until it had pushed the Fermi level back.", "With two or more holes, this defect may have a lower structure than the search found, since the atoms around it can then bond or move in more ways than were tried. So the values that this is likeliest to change aren't given, and the others are for the structures that were found.", "The remaining notes are on the crystal's structure and ground state.", "The crystal lies 15 meV per atom above another structure of this formula, one from our own calculations in space group P4/n."]}, "run_times": {"this_property": ["Our DFT code, r²SCAN single point (14 atoms, 63 k-points): 11 s on 4 vCPUs (AMD EPYC).", "Our DFT code, HSE06 single point with band energies (14 atoms, 63 k-points, bands at 2 k-points): 73 s on 16 vCPUs (AMD EPYC).", "Our DFT code, r²SCAN single point with band energies (14 atoms, 96 k-points, bands at 4 k-points): 15 s on 4 vCPUs (AMD EPYC).", "Our DFT code, r²SCAN DFPT Γ-point phonons, permittivity and Born charges with their ground state (14 atoms, 100 k-points, further k-points of its own for the field's response): 50 s on 16 vCPUs (AMD EPYC).", "pydefect, finite-size charge corrections, 20 runs: 2 to 3 s each on 4 vCPUs (AMD EPYC), summing to 48 s.", "Our DFT code, r²SCAN single point, 6 runs (70 atoms, 1 k-point): from 24 s to 57 s (spin-polarised) on 4 vCPUs (Intel Xeon), summing to 3.6 min.", "Its runs, timed or not, include those on the perfect crystal, and any on an element, but not those behind its hull of competing phases."]}}